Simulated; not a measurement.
{"formula": "Sr6YFe(BO3)6", "space_group": "R-3", "property": "refractive index and optical absorption", "method": {"name": "r²SCAN+U by independent particles, moved to HSE06's gap, without excitons, local fields, phonons or spin–orbit coupling", "program": "dft", "known_error": "We have no test on magnets, and in our tests on 54 other crystals with direct gaps over 1.2 eV, it missed the refractive index measured below the gap by 3% on average."}, "notes": ["In a magnet one shift for all transitions is crude, and those within an ion's own shell, which colour many such crystals, are missing.", "The onsets share the error of HSE06's gap. In our tests on 44 magnetic insulators of 3d metals, HSE06 missed the measured gap, mostly an edge of absorption, by 0.7 eV on average, and was usually too wide.", "Coordinates of k are in the reciprocal axes of the conventional cell.", "The remaining notes are on the crystal's structure and ground state.", "In our tests on oxides, the gap in r²SCAN with a U missed measured ones by 0.5 eV on average, and was about as often too wide as too narrow.", "r²SCAN+U can choose the wrong magnetic order, or give one to a crystal that really has none."], "caution": "The crystal's structure or ground state is in some doubt; see the notes after the results.", "structure": {"cell": {"a": 12.202, "c": 9.182}, "sites": [["Sr", "18f", 0.043, 0.4714, 0.3062], ["Y", "3a", 0, 0, 0], ["Fe", "3b", 0, 0, 0.5], ["B", "18f", 0.0574, 0.1939, 0.2403], ["O", "18f", 0.0055, 0.263, 0.1904], ["O", "18f", 0.0341, 0.872, 0.1496], ["O", "18f", 0.0461, 0.1596, 0.386]], "relaxed_in": "r²SCAN+U (U = 2.5 eV on Fe)", "starting_structure": "a calculated one from the Materials Cloud three-dimensional crystals database, as copied in the data set Massive Atomic Diversity"}, "values": {"refractive_index_at_long_wavelengths": 1.75, "electronic_permittivity": 3.06, "refractive_index_at_589_nm": 1.77, "refractive_index_at_589_nm_by_polarisation": {"across c": 1.77, "along c": 1.78}, "birefringence_at_long_wavelengths": 0.016, "birefringence_at_589_nm": 0.017, "abbe_number": 41, "onset_of_direct_absorption_at_1_per_μm_eV": 4.0, "onset_above_band_gap_eV": 0.14, "onset_of_direct_absorption_at_10_per_μm_eV": 4.97, "direct_absorption_at_589_nm_per_μm": 0, "efficiency_of_an_ideal_solar_cell_0.5_μm_thick_by_direct_absorption_percent": 0.0}, "ground_state": {"method": "r²SCAN+U", "program": "dft", "energy_above_hull_meV_per_atom": 0, "magnetic_order": "ferromagnetic", "kind_of_order_is_decided_in_this_method": false}, "notes_on_the_results": {"notes": ["Every transition is moved up by 1.14 eV, which makes the least direct gap 4.00 eV, as in HSE06. The band gap in HSE06 is 3.86 eV, and without a phonon or the flip of a spin nothing is absorbed between the two.", "The transition across r²SCAN+U's least direct gap, at a point near k = (0.72, −0.56, 0.17), is weak: its Kane energy 2|p|²/m is 0.09 eV, as a mean over polarisations (0.07 across c and 0.15 along c). That is summed over the 2 transitions within about 0.03 eV of the lowest. No transition at that point up to 3.0 eV higher has a mean Kane energy of 1 eV.", "Up to 11 eV, the mean ε₂, smoothed, has peaks of 0.48 at 4.1 eV, 1.3 at 5.1 eV, 0.50 at 6.3 eV and 3.9 at 10.7 eV.", "The remaining notes are on the crystal's structure and ground state.", "The magnetic order is undecided, since the lowest states are too close to rank with confidence. The spins lie 7.7 Å or more apart and hardly couple, so they would be paramagnetic at all but the lowest temperatures."]}, "run_times": {"this_property": ["HSE06 single point with band energies (32 atoms, 3×3×3 k-mesh, bands at 3 k-points, spin-polarised): 4.2 min on 16 vCPUs (Intel Xeon).", "r²SCAN+U single point with independent-particle optics, 2 runs (32 atoms, 100 k-points, spin-polarised): 36 s (1 k-point for the optics, 89 empty bands) and 28 min (129 empty bands) on 16 vCPUs.", "Together these used 8.7 vCPU-hours."]}}